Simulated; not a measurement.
{"formula": "Ba2AgSi3", "space_group": "Fddd", "property": "point defect", "of": {"defect": "P on Si's site", "site": ["Si", "16f", 0.125, 0.4653, 0.125]}, "method": {"name": "HSE06 supercell at one k-point, with the atoms held where r²SCAN left them after a search in PBEsol, and corrected for its size", "program": "VASP 6.6.1, with our DFT code for the band gap and the permittivities, and pydefect 0.10.1 for the correction", "known_error": "Twenty donors' levels were 0.13 eV from measured ones on average, but the eight deeper than 0.1 eV were 0.3 off and the worst 1.2; those tests had no host whose gap r²SCAN closes."}, "notes": ["Only the nearest neighbours are listed, so longer bonds may be left out.", "A shallow level's depth isn't the hybrid's own, since the model takes its mass and permittivity from the study in r²SCAN.", "The remaining notes are on the crystal's structure and ground state.", "In an intermetallic compound, boride, carbide or silicide of a transition metal, the gap in r²SCAN can be too wide as well as too narrow."], "caution": "Some of these results are doubtful; see the notes after them.", "structure": {"origin_choice": 2, "cell": {"a": 8.615, "b": 14.934, "c": 19.893}, "sites": [["Ba", "16g", 0.125, 0.125, 0.0006], ["Ba", "16g", 0.125, 0.125, 0.5004], ["Ag", "16f", 0.125, 0.292, 0.125], ["Si", "16f", 0.125, 0.4653, 0.125], ["Si", "32h", 0.114, 0.2953, 0.878]], "relaxed_in": "r²SCAN", "starting_structure": "a measured one from the Crystallography Open Database"}, "values": {"host_band_gap_eV": 0.17, "stable_charges": [1, 0], "transition_levels": [{"charges": "+1/0", "above_valence_band_eV": 0.16, "below_conduction_band_eV": 0.01, "kind": "shallow donor"}]}, "ground_state": {"method": "r²SCAN", "program": "our DFT code", "energy_above_hull_meV_per_atom": 0, "magnetic_order": "none"}, "notes_on_the_results": {"notes": ["Charges from +1 to −1 were calculated, in a supercell of 72 atoms whose images lie 12.4 Å apart. There, at one mean-value k-point, away from Γ, VASP relaxed eleven defect structures with PBEsol, and then, with r²SCAN, the best at each charge that the defect held. A relaxation stops, often at its first step in the second functional, once it is predicted to gain under 4 meV more in the first or 8 meV in the second, and that gain is counted. One that runs out of steps may have up to 50 meV left. The size correction (after Kumagai and Oba) uses a static permittivity of 27 to 41 by axis, from our DFT code's perturbation theory with r²SCAN. That functional gives this crystal a direct gap of only 0.11 eV, so the permittivity is a rough one, from a coarse k-mesh that avoids the points of high symmetry. Of two sites it is on the one that is lowest at a charge of +1, by 0.04 eV in PBEsol. Its other charges were started only there, and on another site its levels may differ.", "VASP then ran HSE06 on two of the defect's structures and on the perfect cell, with the atoms held. Those are the states that were stable in r²SCAN or might become so, and the hybrid hasn't tested any other charge. The valence-band top is the perfect cell's highest level, moved by r²SCAN's step from its k-point to the true top, and the gap of 0.2 eV is HSE06's by our DFT code.", "As the Fermi level rises through the gap, the defect's charge goes from +1 to 0. (+1/0) is shallow: no deeper state of its electron was found, and a hydrogen-like model with a calculated band mass of 0.79 free-electron masses binds it by roughly 0.011 eV. No negative state was found to be stable in the gap.", "Counting from the valence-band top, the study from r²SCAN's energies, in the same gap, has (+1/0) shallow, about 0.011 eV from the conduction-band bottom by a hydrogen-like model.", "At a charge of +1, it has 2 Si at 2.35 Å and 1 Ag at 2.66 Å, where Si had 2 Si at 2.38 Å and 1 Ag at 2.59 Å.", "In HSE06 some of the charge is in a band at a charge of 0, so that state is left out.", "At a charge of −1 the extra electrons spread widely from each of the search's usual starting structures that settled in PBEsol, whose conduction band lies too low. So four distorted starting structures were relaxed again at a k-point where that band lies 0.13 eV higher. None gave a settled structure with those electrons localised in the gap. A DX centre isn't ruled out.", "These further numbers aren't settled. A state at a charge of 0 isn't counted, since some of the charge is in a band. If it is counted, then by HSE06's own states, at +1 and 0, (+1/0) lies 0.17 eV inside the conduction band. The energy of so spread an electron depends on the cell. At its one k-point, the perfect crystal's lowest empty level lies 0.31 eV above the conduction-band bottom, and the electron gains up to 0.07 eV by exchange with itself.", "The remaining notes are on the crystal's structure and ground state.", "Learned potentials relaxed some other structures of this formula and put them higher, and DFT didn't calculate them, so one may still be lower."]}, "run_times": {"this_property": ["Our DFT code, r²SCAN single point (24 atoms, 3×3×3 k-mesh): 19 s on 4 vCPUs (AMD EPYC).", "Our DFT code, HSE06 single point with band energies, 3 runs (24 atoms, 45 k-points): from 5.8 min (bands at 2 k-points) to 7.0 min (bands at 4 k-points) on 32 vCPUs (AMD EPYC), summing to 19 min.", "Our DFT code, r²SCAN single point with band energies (24 atoms, 45 k-points, bands at 4 k-points): 13 s on 16 vCPUs (AMD EPYC).", "Our DFT code, r²SCAN DFPT permittivity and Born charges with their ground state (24 atoms, 3×3×3 k-mesh): 11 min on 16 vCPUs (AMD EPYC).", "Our DFT code, r²SCAN DFPT Γ-point phonons with their ground state (24 atoms, 3×3×3 k-mesh): 77 min on 16 vCPUs (AMD EPYC).", "pydefect, finite-size charge corrections, 11 runs: 2 to 3 s each on 4 vCPUs, summing to 30 s.", "Its runs, timed or not, include those on the perfect crystal, and the semilocal search for the defect's structures."]}}